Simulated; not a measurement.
{"material": "amorphous SiO₂/largely crystalline HfO₂ with an oxide layer of 50% Sn and 50% Te", "family": "dipole layers between amorphous silica and largely crystalline hafnia", "design": {"dopant": "Sn", "codopant": "Te", "share": 50}, "added_cations_1e14_per_cm2": {"Sn": 3.63, "Te": 3.63}, "method": "Learned potentials made this structure. NEP89 quenched the two films, and PET-MAD relaxed them, and then, with every mass set to 25 u, melted the middle of the stack at 5000 K, held it at 3200 K for 4.5 ps, cooled it to 1400 K in 9 ps and then to 100 K, and relaxed it. r²SCAN at 500 eV (PAW, Γ point, dipole correction) then relaxed it for up to 12 steps, towards 0.12 eV/Å. Atoms tagged 0 stayed where the potentials put them, and those tagged 2 moved as one body. The undoped stacks' and crystalline oxides' values were calculated beforehand in the DFT code, with the same PAW files. A threshold shift is the vacuum step of a blank, which is the same stack with a layer of HfO₂, less this stack's.", "check_against_measurements": "This method missed its check: for six elements, differences between mean shifts were 0.32 V off, where 0.25 was allowed and predicting no change gives 0.44. That supports a large change's direction, and not its size. The other quantities are unchecked. No measured shift was compared for Sn. No measured shift was compared for Te.", "limits": "There is no silicon channel, gate metal or fixed charge, and the layer was put at the interface by hand. The potentials have no explicit long-range electrostatics. PET-MAD's energies favour large dipoles more than r²SCAN's do, so it probably exaggerates differences between layers. The slab's free faces can set its gap. The melt's height is fixed by an assumed volume for each oxide, which the added thickness mostly repeats.", "note": "This is one small glass. Its step scatters from glass to glass by 0.6 to 1.2 V, depending on the layer, so only the mean of many is a prediction. A state's shares are as the DFT code divides it among the atoms, and another division would give other shares.", "zero_of_the_shifts": "The blank only adds HfO₂ to HfO₂, which should shift nothing, yet its vacuum step lies 0.26 ± 0.05 V from that of the stack with no layer, for an unknown cause. So the zero of these shifts is unsure by about that much, and those from the blank were mostly more negative than the measured ones.", "threshold_shift_of_all_cells_V": {"mean": -0.39, "standard_error": 0.078, "cells": 126, "mean_from_the_stack_with_no_layer": -0.134}, "r2SCAN": {"vacuum_step_hafnia_less_silica_eV": -0.778, "slab_gap_eV": 2.745, "highest_filled_state_shares": {"O": 0.94, "Si": 0.0, "Hf": 0.04, "Te": 0.01, "Sn": 0.0}, "lowest_empty_state_shares": {"O": 0.41, "Si": 0.02, "Hf": 0.0, "Te": 0.52, "Sn": 0.05}, "threshold_shift_V": -0.847, "largest_force_left_eV_per_angstrom": 0.075, "dopants": {"Sn": {"effective_coordination_number": 5.28, "oxygen_bond_angstrom": 2.044, "share_of_its_oxygens_on_Si": 0.32, "share_of_its_oxygens_on_Hf": 0.53}, "Te": {"effective_coordination_number": 3.18, "oxygen_bond_angstrom": 1.903, "share_of_its_oxygens_on_Si": 0.42, "share_of_its_oxygens_on_Hf": 0.17}}, "Si_O_Si_bridges": 41, "oxygens_on_one_Si": 14, "O_O_bonds": 0}, "structure_from_the_learned_potentials": {"cell_angstrom": [10.5, 10.5, 30.0], "elements": "O Si O O O O O O O O O O O Si Si Si O O Si Si O O O O Si Si O Si Si O Si O Si O O O O Si O Si Si O O O Si O O O O O Si O O O O O O O Si O Si O Si O O Si Si Si Si O O O O Hf O O O Hf O O O Hf O O Hf O O Hf Hf O O Hf O O O O Hf O O O O Hf Hf O Hf O Hf Hf O Hf O O O Hf O O Hf O O Hf O O O Hf Hf O Hf O O O O Hf Hf O O Hf O O O O O Hf O O Te O O O Sn Sn O Te O O O O Sn O Te O Te O O O O O O Sn", "tags": "100110001110111100110010000011100110110001111101011010011110000111001100121121222111221122211111122121222221211212221121221121112212211221112221111111111111111111111111", "positions_angstrom": [[5.126, 10.445, 10.583], [8.002, 7.991, 6.165], [7.133, 3.147, 7.536], [7.843, 6.553, 9.593], [8.794, 8.224, 12.842], [8.863, 3.274, 5.628], [6.727, 7.056, 5.779], [1.797, 2.548, 8.615], [9.206, 0.033, 11.896], [8.784, 6.646, 15.006], [1.402, 6.639, 10.531], [3.029, 1.208, 6.701], [1.856, 0.891, 15.693], [3.002, 7.669, 14.085], [5.743, 1.388, 11.052], [5.444, 5.884, 13.884], [7.755, 9.486, 5.504], [6.931, 1.698, 5.28], [4.585, 4.356, 11.277], [2.0, 7.943, 11.265], [6.109, 5.636, 7.912], [7.339, 0.576, 7.64], [7.4, 3.671, 12.671], [2.779, 5.827, 8.517], [5.842, 5.8, 6.324], [6.678, 1.872, 8.407], [9.803, 2.257, 8.084], [6.895, 0.259, 6.081], [4.491, 9.167, 9.732], [4.195, 3.858, 17.296], [8.34, 6.816, 13.483], [10.271, 7.116, 8.296], [10.006, 3.238, 6.766], [9.705, 0.651, 16.442], [3.068, 4.56, 10.759], [5.298, 10.439, 6.083], [5.657, 5.22, 10.388], [1.701, 10.416, 14.453], [10.113, 4.796, 7.212], [2.876, 5.554, 6.917], [8.895, 7.682, 8.955], [6.934, 1.856, 10.001], [0.223, 9.7, 14.448], [2.836, 7.394, 12.511], [9.618, 9.018, 11.689], [5.912, 1.872, 18.856], [8.03, 8.326, 7.75], [0.587, 4.353, 9.74], [1.516, 6.285, 6.332], [4.828, 2.731, 11.197], [10.274, 1.174, 17.847], [4.183, 9.732, 8.249], [1.837, 6.784, 14.821], [0.881, 2.665, 6.116], [4.234, 6.1, 6.194], [9.205, 8.651, 10.166], [0.734, 8.811, 11.749], [3.056, 8.772, 10.36], [1.959, 5.3, 9.848], [3.01, 3.944, 6.724], [10.464, 6.344, 6.873], [6.355, 4.455, 5.509], [4.367, 0.51, 7.287], [4.496, 1.467, 15.891], [10.497, 1.926, 10.602], [6.221, 6.365, 9.373], [2.219, 2.569, 7.035], [7.271, 3.165, 5.924], [0.369, 2.729, 9.315], [5.443, 7.814, 9.606], [9.401, 7.14, 5.866], [5.075, 1.674, 8.189], [1.898, 7.366, 19.282], [9.221, 10.107, 24.293], [7.524, 7.197, 21.08], [10.237, 3.437, 12.776], [5.72, 8.643, 22.899], [9.023, 5.85, 20.601], [2.221, 0.866, 22.713], [2.222, 3.391, 22.901], [7.471, 0.9, 24.668], [4.127, 3.241, 19.323], [3.428, 9.392, 17.464], [9.271, 4.264, 19.214], [7.47, 7.525, 23.189], [3.969, 6.151, 24.66], [0.446, 8.357, 16.757], [2.858, 2.436, 16.466], [2.221, 10.108, 24.294], [3.972, 8.959, 24.72], [9.219, 0.86, 22.71], [5.857, 0.747, 20.618], [7.498, 2.009, 21.012], [9.426, 6.764, 18.808], [1.637, 0.852, 13.097], [5.71, 7.32, 19.241], [7.491, 3.26, 19.247], [3.971, 0.901, 24.664], [2.221, 8.641, 22.902], [4.072, 4.724, 20.882], [5.722, 6.117, 22.708], [2.406, 5.812, 20.641], [3.971, 2.276, 23.193], [9.221, 3.386, 22.904], [5.721, 4.86, 24.289], [7.468, 3.71, 24.719], [3.969, 7.527, 23.191], [9.437, 0.336, 20.592], [7.47, 8.959, 24.716], [3.832, 8.059, 18.809], [0.757, 2.462, 17.741], [0.472, 3.708, 24.719], [10.483, 5.112, 16.551], [5.722, 10.109, 24.293], [9.222, 8.638, 22.901], [0.468, 6.149, 24.669], [7.037, 8.735, 18.626], [3.897, 7.272, 21.003], [9.224, 6.11, 22.708], [0.472, 3.366, 19.595], [2.215, 6.115, 22.71], [3.971, 3.71, 24.719], [0.256, 2.028, 21.018], [4.75, 0.346, 17.49], [0.47, 7.521, 23.194], [0.405, 0.056, 18.859], [5.765, 5.953, 20.667], [7.604, 10.029, 20.201], [0.471, 8.957, 24.72], [7.47, 6.152, 24.66], [5.059, 9.775, 19.482], [2.22, 4.859, 24.292], [7.47, 2.273, 23.194], [2.255, 4.221, 19.265], [9.07, 1.699, 18.877], [0.471, 2.273, 23.193], [5.721, 3.393, 22.898], [8.763, 1.559, 14.025], [4.276, 2.007, 20.986], [8.881, 9.126, 17.932], [5.723, 0.867, 22.712], [9.221, 4.858, 24.293], [0.469, 0.898, 24.664], [7.06, 6.899, 17.228], [9.474, 9.306, 15.913], [10.273, 8.947, 20.681], [2.845, 9.253, 14.362], [6.369, 1.089, 12.541], [8.719, 5.857, 16.934], [10.358, 1.425, 12.566], [9.213, 5.839, 12.455], [7.053, 2.225, 13.929], [5.781, 4.548, 19.085], [6.763, 6.571, 13.208], [4.716, 4.917, 12.785], [3.281, 1.672, 18.312], [5.606, 5.329, 17.1], [7.516, 4.24, 17.272], [1.804, 5.691, 16.401], [4.471, 7.08, 14.415], [8.975, 4.196, 11.632], [6.409, 9.799, 17.151], [2.193, 4.122, 15.47], [4.071, 6.597, 17.461], [0.474, 5.18, 20.869], [5.858, 4.98, 15.139], [7.437, 4.65, 20.816], [0.177, 8.437, 18.788]]}, "structure_after_r2SCAN": {"cell_angstrom": [10.5, 10.5, 30.0], "elements": "O Si O O O O O O O O O O O Si Si Si O O Si Si O O O O Si Si O Si Si O Si O Si O O O O Si O Si Si O O O Si O O O O O Si O O O O O O O Si O Si O Si O O Si Si Si Si O O O O Hf O O O Hf O O O Hf O O Hf O O Hf Hf O O Hf O O O O Hf O O O O Hf Hf O Hf O Hf Hf O Hf O O O Hf O O Hf O O Hf O O O Hf Hf O Hf O O O O Hf Hf O O Hf O O O O O Hf O O Te O O O Sn Sn O Te O O O O Sn O Te O Te O O O O O O Sn", "tags": "100110001110111100110010000011100110110001111101011010011110000111001100121121222111221122211111122121222221211212221121221121112212211221112221111111111111111111111111", "positions_angstrom": [[5.176, 10.46, 10.581], [8.002, 7.991, 6.165], [7.133, 3.147, 7.536], [7.858, 6.551, 9.588], [8.918, 8.234, 12.844], [8.863, 3.274, 5.628], [6.727, 7.056, 5.779], [1.797, 2.548, 8.615], [9.278, 0.052, 11.867], [8.94, 6.717, 15.051], [1.454, 6.653, 10.552], [3.029, 1.208, 6.701], [2.175, 1.033, 15.613], [3.19, 7.74, 14.072], [5.795, 1.4, 11.073], [5.613, 5.912, 13.889], [7.755, 9.486, 5.504], [6.931, 1.698, 5.28], [4.642, 4.372, 11.316], [2.061, 7.959, 11.276], [6.109, 5.636, 7.912], [7.339, 0.576, 7.64], [7.538, 3.658, 12.755], [2.779, 5.827, 8.517], [5.842, 5.8, 6.324], [6.678, 1.872, 8.407], [9.803, 2.257, 8.084], [6.895, 0.259, 6.081], [4.534, 9.183, 9.732], [4.593, 3.863, 17.356], [8.505, 6.834, 13.526], [10.271, 7.116, 8.296], [10.006, 3.238, 6.766], [10.033, 0.728, 16.503], [3.121, 4.586, 10.796], [5.298, 10.439, 6.083], [5.684, 5.233, 10.394], [1.932, 10.521, 14.416], [10.113, 4.796, 7.212], [2.876, 5.554, 6.917], [8.895, 7.682, 8.955], [6.956, 1.869, 9.992], [0.438, 9.83, 14.465], [2.902, 7.425, 12.522], [9.683, 9.031, 11.665], [6.284, 1.921, 18.909], [8.03, 8.326, 7.75], [0.635, 4.365, 9.752], [1.516, 6.285, 6.332], [4.882, 2.747, 11.232], [10.637, 1.247, 17.894], [4.183, 9.732, 8.249], [2.086, 6.857, 14.888], [0.881, 2.665, 6.116], [4.234, 6.1, 6.194], [9.225, 8.655, 10.158], [0.799, 8.853, 11.711], [3.108, 8.784, 10.364], [2.005, 5.307, 9.876], [3.01, 3.944, 6.724], [10.464, 6.344, 6.873], [6.355, 4.455, 5.509], [4.367, 0.51, 7.287], [4.83, 1.494, 15.937], [10.502, 1.977, 10.629], [6.239, 6.368, 9.374], [2.219, 2.569, 7.035], [7.271, 3.165, 5.924], [0.374, 2.745, 9.319], [5.481, 7.828, 9.591], [9.401, 7.14, 5.866], [5.075, 1.674, 8.189], [2.25, 7.443, 19.34], [9.612, 10.158, 24.336], [7.911, 7.263, 21.093], [10.34, 3.396, 12.853], [6.111, 8.694, 22.943], [9.408, 5.922, 20.63], [2.612, 0.917, 22.756], [2.612, 3.442, 22.944], [7.862, 0.951, 24.712], [4.492, 3.284, 19.385], [3.791, 9.444, 17.51], [9.638, 4.326, 19.236], [7.861, 7.576, 23.232], [4.36, 6.202, 24.704], [0.771, 8.479, 16.759], [3.204, 2.499, 16.516], [2.612, 10.159, 24.337], [4.363, 9.01, 24.764], [9.61, 0.911, 22.753], [6.238, 0.804, 20.671], [7.873, 2.076, 21.056], [9.85, 6.79, 18.801], [1.795, 0.906, 13.026], [6.044, 7.38, 19.298], [7.862, 3.32, 19.303], [4.362, 0.952, 24.707], [2.612, 8.692, 22.945], [4.445, 4.779, 20.931], [6.112, 6.168, 22.751], [2.779, 5.86, 20.692], [4.362, 2.327, 23.237], [9.612, 3.437, 22.948], [6.112, 4.911, 24.333], [7.859, 3.761, 24.762], [4.36, 7.578, 23.234], [9.818, 0.39, 20.645], [7.861, 9.01, 24.759], [4.176, 8.109, 18.85], [1.12, 2.536, 17.778], [0.863, 3.758, 24.762], [10.772, 5.174, 16.411], [6.113, 10.16, 24.336], [9.613, 8.689, 22.944], [0.859, 6.2, 24.712], [7.382, 8.795, 18.713], [4.265, 7.318, 21.052], [9.615, 6.161, 22.752], [0.836, 3.43, 19.65], [2.606, 6.166, 22.754], [4.362, 3.761, 24.762], [0.645, 2.084, 21.058], [5.111, 0.4, 17.554], [0.861, 7.572, 23.238], [0.768, 0.111, 18.882], [6.136, 6.005, 20.71], [7.98, 10.1, 20.256], [0.862, 9.008, 24.764], [7.861, 6.202, 24.704], [5.421, 9.832, 19.543], [2.611, 4.91, 24.336], [7.86, 2.324, 23.238], [2.624, 4.265, 19.318], [9.451, 1.762, 18.942], [0.862, 2.324, 23.236], [6.112, 3.444, 22.942], [8.846, 1.488, 14.043], [4.656, 2.06, 21.032], [9.229, 9.166, 17.988], [6.114, 0.918, 22.755], [9.612, 4.909, 24.336], [0.86, 0.949, 24.708], [7.402, 6.93, 17.337], [9.758, 9.396, 15.984], [10.627, 8.991, 20.698], [3.05, 9.332, 14.313], [6.458, 1.111, 12.544], [9.044, 5.899, 16.963], [10.462, 1.391, 12.592], [9.403, 5.806, 12.573], [7.158, 2.188, 13.963], [6.154, 4.601, 19.141], [6.946, 6.544, 13.19], [4.846, 4.926, 12.822], [3.624, 1.718, 18.35], [5.944, 5.368, 17.148], [7.853, 4.281, 17.277], [2.074, 5.783, 16.458], [4.674, 7.165, 14.342], [9.101, 4.195, 11.727], [6.778, 9.857, 17.23], [2.592, 4.244, 15.573], [4.389, 6.617, 17.525], [0.846, 5.222, 20.914], [6.041, 5.055, 15.169], [7.828, 4.721, 20.858], [0.543, 8.503, 18.802]]}, "run_times": ["melt and quench of 2 cells with the learned potential PET-MAD, 64 runs (168 atoms): 2,907 to 5,144 s each on 4 vCPUs (AMD EPYC).", "r²SCAN relaxation, 128 runs (168 atoms): 144 to 926 s each on 16 vCPUs (AMD EPYC, Intel Xeon).", "HSE06 single point, 4 runs (168 atoms): 432 to 620 s each on 16 vCPUs (AMD EPYC)."]}